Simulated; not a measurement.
{"formula": "Rb2BiPuS4", "space_group": "P2/m", "property": "orbital make-up of the electronic states", "method": {"name": "r²SCAN+rVV10, with Löwdin's projections of the states", "program": "our DFT code", "known_error": "In our tests on 61 crystals, our DFT code and VASP agreed within 0.05 eV on a centre and 1 point on a share nine times in ten, but another choice of orbitals often changes a share by 10 to 60% of itself, and typically moves a centre by 0.1 eV, or by 0.3 for an early metal's d and 0.7 for a metal's p."}, "notes": ["Our DFT code projects the states on free atoms' orbitals, made orthogonal by Löwdin's method, and our own script averages over energy, so counts and shares are approximate.", "A shell's centre is the mean energy of the middle 80% of its filled states, over all its element's atoms, and its marks are the means around their 10% and 90% points. Its count includes its share of the bonds, so a formally empty shell has one too.", "Energies are from the valence-band top, and states are counted down to −12 eV, or −17 for Rb 4p, Bi 6s, Bi 6p, Pu 6d and S 3p. A shell may have gaps between its marks, so its centre is a mean and needn't be a level. Weight in a distant band can pull a mark far out, and the centre too.", "In reality the 5f states of Pu are much changed by spin–orbit coupling and by correlation, which are left out, so their figures are only a rough guide.", "The shares of the highest filled and the lowest empty state are means over any states that are degenerate with them. Those within 0.3 eV can differ, since a flatter band nearby can outweigh that state.", "The rest of the states lies in shells that aren't named, such as most elements' outer s, or in no orbital, as between the atoms. Most metals' empty p shells aren't projected on, so their neighbours' counts and shares take in part of that weight.", "The d shell of Pu is wide enough to take in part of the neighbours' states, so its weight in the filled states can be too high.", "These states are calculated without spin–orbit coupling, which would split Bi 6p and Rb 4p, and could mix or swap the make-up of the band edges.", "The remaining notes are on the crystal's structure and ground state.", "A partly filled 5f shell has several states in r²SCAN, and a calculation can end in one that is up to 0.1 eV per atom above the lowest, with another gap and another ranking of the magnetic orders.", "r²SCAN puts the filled 5f levels of plutonium too high and the empty ones too low, so the real gap may be much wider than r²SCAN's.", "The ground state's two gaps alone don't show whether spin–orbit coupling has inverted the bands.", "With spin–orbit coupling a gap in r²SCAN+rVV10 is usually too narrow, unless the bands are inverted, so it needn't be nearer the real one than the gap without.", "r²SCAN+rVV10 can choose the wrong magnetic order, or give one to a crystal that really has none."], "caution": "The crystal's structure or ground state is in some doubt; see the notes after the results.", "structure": {"cell": {"a": 7.19, "b": 4.166, "c": 7.957, "beta": 107.49}, "sites": [["Rb", "1a", 0, 0, 0], ["Rb", "1e", 0.5, 0.5, 0], ["Bi", "1f", 0, 0.5, 0.5], ["Pu", "1g", 0.5, 0, 0.5], ["S", "2m", 0.2366, 0, 0.7004], ["S", "2n", 0.2709, 0.5, 0.3023]], "relaxed_in": "r²SCAN+rVV10", "starting_structure": "a calculated one from the Alexandria database"}, "values": {"filled_shells": {"Rb 4p": {"electrons_per_atom": 6.0, "centre_eV": -11.41, "lower_mark_eV": -11.9, "upper_mark_eV": -11.2}, "Bi 6s": {"electrons_per_atom": 2.0, "centre_eV": -10.43, "lower_mark_eV": -13.8, "upper_mark_eV": -3.1}, "Bi 6p": {"electrons_per_atom": 2.1, "centre_eV": null, "lower_mark_eV": null, "upper_mark_eV": -3.2}, "Pu 6d": {"electrons_per_atom": 2.0, "centre_eV": null, "lower_mark_eV": null, "upper_mark_eV": -2.0}, "Pu 5f": {"electrons_per_atom": 5.3, "centre_eV": -0.51, "lower_mark_eV": -2.0, "upper_mark_eV": 0.0}, "S 3p": {"electrons_per_atom": 4.8, "centre_eV": -2.67, "lower_mark_eV": -4.2, "upper_mark_eV": -1.7}}, "shares_within_0.3_eV_of_the_valence_band_top_percent": {"Pu 5f": 91, "S 3p": 7, "Pu 6d": 1, "Bi 6p": 1, "the rest": 1}, "shares_within_0.3_eV_of_the_conduction_band_bottom_percent": {"Pu 5f": 87, "S 3p": 8, "Bi 6p": 1, "the rest": 3}, "shares_of_the_highest_filled_state_percent": {"Pu 5f": 99, "S 3p": 1}, "shares_of_the_lowest_empty_state_percent": {"Pu 5f": 75, "Bi 6p": 11, "S 3p": 6, "the rest": 7}}, "ground_state": {"method": "r²SCAN+rVV10", "program": "our DFT code", "energy_above_hull_meV_per_atom": 0, "magnetic_order": "antiferromagnetic"}, "notes_on_the_results": {"notes": ["Part of Bi 6p lies far down, among the s bands, which pull its lower mark down to −11.7 eV, and can pull its centre too, which comes out at −4.75 eV, so neither is given as a value.", "Part of Pu 6d lies far down, among the s bands, which pull its lower mark down to −12.9 eV, and can pull its centre too, which comes out at −5.23 eV, so neither is given as a value.", "The highest energy at which Rb 4p holds most of the states is −10.94 eV, and the next band begins 0.10 eV above that.", "The remaining notes are on the crystal's structure and ground state.", "The ground state's moments on plutonium are the spins alone, without the orbital moments that spin–orbit coupling brings. The real moments on plutonium, and their order, may be quite different, or they may vanish."]}, "run_times": {"this_property": ["Our DFT code, r²SCAN+rVV10 single point with density of states (16 atoms, 4×4×4 k-mesh, 8×8×8 k-mesh for the density of states, spin-polarised): 98 s on 16 vCPUs (Intel Xeon)."]}}